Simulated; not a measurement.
{"formula": "CrP2", "space_group": "C2/m", "property": "surface energy and work function", "of": {"face": "(1 0 0)", "termination": "P, with P at 0.31 Å and Cr at 0.40 Å beneath it as cut"}, "method": {"name": "r²SCAN on a slab", "program": "dft", "known_error": "In our r²SCAN tests, work functions were 0.2 eV too low on average and up to 0.7 (37 faces of 16 crystals), and five elements' mean surface energies within 21% of measurement; compounds' are untested."}, "notes": ["The slab has no spin, so any moment that Cr would take up at the face is left out.", "The surface stress is rough: in our test on one face of a metal, it went from 0.8 to 1.9 N/m with the mesh and the thickness.", "The cut breaks 18.9 Cr–P (2.39 Å), 4.7 Cr–Cr (2.76 Å) and 4.7 P–P (2.18 Å) bonds per nm², besides 4.7 P–P (2.60 Å) contacts, for the two new faces together.", "The slab is bare and stoichiometric. A learned potential (PET-OMat) chose its cut and starting positions, from which r²SCAN relaxed it. A reconstruction may have been missed, and no other thickness was tried.", "The remaining notes are on the crystal's structure and ground state.", "The measured crystal that matches it was made under high pressure, and may be only metastable at normal pressure.", "A real form can lie above another if it is made at high pressure or temperature. DFT can also misrank two forms, as r²SCAN puts rutile above anatase, and hcp Co above bcc.", "r²SCAN puts the magnetic metals Cr, Fe and Co too low in energy beside many of their compounds, so one that has been made can seem unstable, most of all where that element is among its competing phases."], "caution": "The crystal's structure or ground state is in some doubt; see the notes after the results.", "structure": {"cell": {"a": 8.132, "b": 3.008, "c": 7.054, "beta": 119.44}, "sites": [["Cr", "4i", 0.1578, 0, 0.2047], ["P", "4i", 0.1447, 0, 0.5289], ["P", "4i", 0.3985, 0, 0.0963]], "relaxed_in": "r²SCAN", "starting_structure": "a measured one from the Crystallography Open Database", "slab": {"atoms": 24, "thickness_A": 14.2, "surface_cell": {"a": 3.01, "b": 7.05, "gamma": 90.0}}}, "values": {"surface_energy_J_per_m2": 1.52, "work_function_eV": 4.68, "tensile_surface_stress_averaged_over_directions_N_per_m": 1.2, "outer_atoms_move_out_from_slab_middle_A": {"P": -0.13}}, "ground_state": {"method": "r²SCAN", "program": "dft", "energy_above_hull_meV_per_atom": 79, "magnetic_order": "none"}, "notes_on_the_results": {"notes": ["The remaining notes are on the crystal's structure and ground state.", "Another structure of this formula, one built by analogy with a form of CrSb₂, in space group Pnnm, lies 68 meV per atom below the crystal."]}, "run_times": {"this_property": ["The learned potential PET-OMat, first guess at the structure, which DFT may not use (6 atoms): 10 s on 4 vCPUs (AMD EPYC).", "The learned potential PET-OMat, screening and relaxations of candidate slabs, 3 runs (at most 112 atoms): from 40 s (1 face) to 2.5 min (13 faces) on 16 vCPUs (AMD EPYC), summing to 3.9 min.", "r²SCAN relaxation in a fixed cell, 4 runs (cell with vacuum): from 21 s (18 atoms, 144 k-points, 6 steps) to 27 s (24 atoms, 72 k-points, 5 steps) on 16 vCPUs (AMD EPYC), summing to 92 s.", "r²SCAN single point, 7 runs: from 14 s (6 atoms, 2,736 k-points) to 30 s (24 atoms, 162 k-points, cell with vacuum) on 16 vCPUs (AMD EPYC), summing to 2.4 min.", "Together these used 2.1 vCPU-hours.", "These runs were for 4 cuts of its faces together."]}}